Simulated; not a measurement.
{"formula": "YPd2Ge2", "space_group": "I4/mmm", "property": "dilute substitutional solute", "of": {"solute": "B", "on_the_site_of": "Ge"}, "method": {"name": "r²SCAN supercell, relaxed in a fixed cell and corrected for its strain", "program": "dft", "known_error": "In pure non-magnetic metals, plain r²SCAN missed 22 measured heats of solution by 0.13 eV on average and up to 0.5, 32 changes of volume by 0.6 Å³ and up to 3.8, with transition metals' the worst, and 18 bindings with a vacancy by 0.07 eV and up to 0.2, and all three heats at saturation were 0.3 to 0.7 eV too high; no compound was checked."}, "notes": ["One atom of B took the place of one of Ge in a supercell of 50 atoms that repeats every 9.5 Å, and the atoms were relaxed in the fixed cell."], "caution": "The crystal's structure or ground state is in some doubt; see the notes after the results.", "structure": {"cell": {"a": 4.233, "c": 10.152}, "sites": [["Y", "2a", 0, 0, 0], ["Pd", "4d", 0, 0.5, 0.25], ["Ge", "4e", 0, 0, 0.3806]], "relaxed_in": "r²SCAN", "starting_structure": "a calculated one from the Open Quantum Materials Database"}, "values": {"replaces": "Ge", "heat_of_solution_from_its_element_eV": 0.85, "chemical_potential_of_the_replaced_atom_for_that_heat_from_its_element_eV": -0.35, "heat_of_solution_at_saturation_eV": 1.14, "change_of_volume_Å3_per_solute_atom": -12.0}, "ground_state": {"method": "r²SCAN", "program": "dft", "energy_above_hull_meV_per_atom": 0, "magnetic_order": "none"}, "notes_on_the_results": {"notes": ["Its heat of solution on Ge is 0.85 eV, counted from α-rhombohedral B (space group R-3m). That is for the growth of the host that favours the solute most, with a chemical potential, counted from the element at 0 K, of −0.35 eV for Ge, in equilibrium with solid Y₃Pd₄Ge₄ (structure by analogy) and solid YPd₃Ge₂ from Alexandria. At saturation the heat on Ge is 1.14 eV, with chemical potentials, counted from the elements at 0 K, of −0.29 eV for B and −0.35 eV for Ge, in equilibrium with solid Y₃Pd₄Ge₄ (structure by analogy), solid YB₄ from the Materials Project and solid YPd₃Ge₂ from Alexandria. That heat depends on how stable solid Y₃Pd₄Ge₄ and solid YPd₃Ge₂ really are, for which only a predicted structure was used. The higher the heat at saturation, the less dissolves there. The other elements' sites weren't calculated, and may be cheaper.", "Relaxing moves the nearest atoms: 1 Ge by 0.30 Å inwards; 4 Pd by 0.21 Å inwards on average. The B ends 0.06 Å off the site, and as nearest neighbours has 1 Ge at 2.19 Å and 4 Pd at 2.25 Å. By the cell's stress and the host's bulk modulus, each atom of B would shrink the crystal by 12.0 Å³, or 66% of a mean atom's volume. For the fixed cell's strain, 0.04 eV has been taken off its energy there. For a large misfit, larger cells changed the heats by up to 0.2 eV in our three tests, and may change them by more. This state has no moments, and no run started with one on the solute.", "No site between the atoms was calculated, and B usually prefers one in a metal. The cell was relaxed again after the B had been pushed 0.3 Å off its place, so that no symmetry could hold it. That gained no more than 0.02 eV. A lower form may still have been missed. Zero-point motion and the entropy of vibrations are left out.", "The remaining notes are on the crystal's structure and ground state.", "Learned potentials relaxed some other structures of this formula and put them higher, and DFT didn't calculate them, so one may still be lower."]}, "run_times": {"this_property": ["Choice of a supercell: 3 s on 16 vCPUs (AMD EPYC).", "r²SCAN single point, 5 runs: from 27 s (5 atoms, 1,750 k-points) to 4.2 min (50 atoms, 175 k-points) on 16 vCPUs (AMD EPYC), summing to 6.8 min.", "r²SCAN relaxation in a fixed cell, 3 runs (50 atoms, 18 k-points): from 48 s (4 steps) to 68 s (6 steps) on 16 vCPUs (AMD EPYC), summing to 3.0 min.", "Together these used 2.6 vCPU-hours.", "Its runs, timed or not, include those on the perfect crystal, but not any shared ones behind its elements' energies and its competing phases."]}}